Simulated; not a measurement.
{"formula": "Sr2La6Cu7FeO20", "space_group": "Pm", "property": "relaxed structure and formation energy", "method": {"name": "r²SCAN+U (U = 3 eV on Cu and 2.5 eV on Fe)", "program": "dft", "known_error": "On oxides, oxysalts and halides of mono- and divalent Cu in our tests, each left out of the fit of its elements' energies, it missed measured formation enthalpies by 0.02 eV per atom on average. Its competing phases and elements may have used any of our builds. Put on one zero, their energies agreed within 0.13 meV per atom in nine of ten, but about one magnetic run in fifty ended in another state."}, "notes": ["A learned potential took the relaxation's first steps, and DFT finished it. No distortion of lower symmetry was looked for, except any that an order of spins or orbitals brings, so the crystal may be unstable against one.", "The hull is built from a list of measured and predicted phases of these elements, in the same method. Most of those were relaxed by a learned potential and then loosely by DFT, which in a few left the potential's cell as it was.", "The energies of the metals with a U, and of O₂, F₂ and Cl₂, each have a shift that is fitted to measured formation enthalpies.", "A label such as Sr1 counts that element's sites, in the structure's order.", "The formation energy is relative to fcc Sr (ferromagnetic in r²SCAN, unlike the real metal; the moments lower that metal by about 8 meV per Sr atom), double hcp La, Cu's fitted energy, Fe's fitted energy and O₂'s fitted energy.", "Our list of phases has no other structure of this formula, so none was compared.", "The relaxed crystal is itself among the listed phases, one from the Materials Project.", "Its gap is called direct or indirect in the zone of the magnetic cell, which is twice as large as the crystal's primitive cell and folds its bands.", "In our tests on ten oxides and oxychlorides of divalent Cu, the gap in r²SCAN with a U missed measured ones by 0.4 eV on average, and was from 1.0 too narrow to 0.4 too wide.", "r²SCAN+U can choose the wrong magnetic order, or give one to a crystal that really has none.", "Where Cu is beyond divalent, the gap and the moments can be false: r²SCAN with a U gave both to LaCuO₃, whose films are paramagnetic metals (Wang et al., arXiv:2504.07369, 2025)."], "caution": "Some of these results are doubtful; see the notes after them.", "structure": {"cell": {"a": 10.734, "b": 3.923, "c": 10.726, "beta": 90}, "sites": [["Sr", "1a", 0.0034, 0, -0.0004], ["Sr", "1a", 0.4496, 0, 0.4911], ["La", "1a", 0.2205, 0, 0.2671], ["La", "1a", 0.2239, 0, 0.7668], ["La", "1a", 0.5012, 0, 0.9897], ["La", "1a", 0.7174, 0, 0.7102], ["La", "1a", 0.7402, 0, 0.2089], ["La", "1a", 0.9492, 0, 0.484], ["Cu", "1b", 0.199, 0.5, 0.5194], ["Cu", "1b", 0.2531, 0.5, 0.0192], ["Cu", "1b", 0.4741, 0.5, 0.2396], ["Cu", "1b", 0.6965, 0.5, 0.4616], ["Cu", "1b", 0.755, 0.5, 0.9613], ["Cu", "1b", 0.9766, 0.5, 0.2407], ["Cu", "1b", 0.976, 0.5, 0.7397], ["Fe", "1b", 0.4743, 0.5, 0.7385], ["O", "1a", 0.1891, 0, 0.5249], ["O", "1a", 0.2612, 0, 0.0239], ["O", "1a", 0.4741, 0, 0.233], ["O", "1a", 0.4748, 0, 0.7476], ["O", "1a", 0.7023, 0, 0.4597], ["O", "1a", 0.7493, 0, 0.9599], ["O", "1a", 0.9766, 0, 0.2459], ["O", "1a", 0.9752, 0, 0.7329], ["O", "1b", 0.0657, 0.5, 0.4028], ["O", "1b", 0.1083, 0.5, 0.8583], ["O", "1b", 0.1363, 0.5, 0.1517], ["O", "1b", 0.3124, 0.5, 0.6549], ["O", "1b", 0.342, 0.5, 0.3584], ["O", "1b", 0.3898, 0.5, 0.9061], ["O", "1b", 0.5718, 0.5, 0.5858], ["O", "1b", 0.6026, 0.5, 0.1168], ["O", "1b", 0.6391, 0.5, 0.8286], ["O", "1b", 0.8173, 0.5, 0.3331], ["O", "1b", 0.8488, 0.5, 0.6158], ["O", "1b", 0.8751, 0.5, 0.0895]], "relaxed_in": "r²SCAN+U (U = 3 eV on Cu and 2.5 eV on Fe)", "before_relaxation": {"source": "a calculated one from the Materials Project", "space_group": "Pm", "cell": {"a": 10.736, "b": 3.98, "c": 10.767, "beta": 90.02}, "sites": [["Sr", "1a", 0, 0, 0], ["Sr", "1a", 0.4526, 0, 0.4883], ["La", "1a", 0.2186, 0, 0.2651], ["La", "1a", 0.223, 0, 0.7649], ["La", "1a", 0.4964, 0, 0.9915], ["La", "1a", 0.7196, 0, 0.713], ["La", "1a", 0.7418, 0, 0.2101], ["La", "1a", 0.9524, 0, 0.4828], ["Cu", "1b", 0.2001, 0.5, 0.5189], ["Cu", "1b", 0.252, 0.5, 0.0176], ["Cu", "1b", 0.4714, 0.5, 0.2374], ["Cu", "1b", 0.7009, 0.5, 0.4656], ["Cu", "1b", 0.7489, 0.5, 0.9646], ["Cu", "1b", 0.9762, 0.5, 0.2417], ["Cu", "1b", 0.9776, 0.5, 0.7375], ["Fe", "1b", 0.4751, 0.5, 0.7384], ["O", "1a", 0.1945, 0, 0.5203], ["O", "1a", 0.2558, 0, 0.0185], ["O", "1a", 0.472, 0, 0.2336], ["O", "1a", 0.4754, 0, 0.7514], ["O", "1a", 0.7067, 0, 0.4653], ["O", "1a", 0.7438, 0, 0.9642], ["O", "1a", 0.9765, 0, 0.2468], ["O", "1a", 0.9763, 0, 0.7335], ["O", "1b", 0.0671, 0.5, 0.4053], ["O", "1b", 0.1068, 0.5, 0.857], ["O", "1b", 0.1381, 0.5, 0.1504], ["O", "1b", 0.3118, 0.5, 0.6555], ["O", "1b", 0.343, 0.5, 0.3572], ["O", "1b", 0.3899, 0.5, 0.9066], ["O", "1b", 0.5718, 0.5, 0.5851], ["O", "1b", 0.5983, 0.5, 0.1159], ["O", "1b", 0.6433, 0.5, 0.8247], ["O", "1b", 0.8132, 0.5, 0.3331], ["O", "1b", 0.8519, 0.5, 0.6154], ["O", "1b", 0.8703, 0.5, 0.0896]]}}, "values": {"formation_energy_eV_per_atom": -2.389, "energy_above_hull_meV_per_atom": 5, "band_gap_eV": 0.52, "gap_is_direct": false, "least_direct_gap_eV": 0.75, "density_g_per_cm3": 6.73, "volume_Å3_per_atom": 12.55, "magnetic_order": "antiferromagnetic", "kind_of_order_is_decided_in_this_method": true, "net_moment_μB_per_formula_unit": 0.0, "dimensions_of_bonding": 3, "is_polar": true, "nearest_neighbours_Å": {"Cu–O": 1.88, "Fe–O": 1.94, "La–O": 2.47, "Sr–O": 2.57}, "neighbours": {"Sr1 and Sr2": "10 O at 2.57 to 3.02 Å", "La1, La2, La4 and La5": "10 O at 2.48 to 3.04 Å", "La3": "10 O (8 at 2.47 to 2.68 and 2 at 3.00 Å)", "La6": "10 O at 2.48 to 2.91 Å", "Cu1, Cu2, Cu4 and Cu5": "5 O (4 at 1.88 to 1.97 and 1 at 2.31 to 2.34 Å) [CuO₅ square pyramid]", "Cu3 and Cu7": "4 O at 1.91 to 1.96 Å [CuO₄ square]", "Cu6": "6 O (1 at 1.95, 3 at 1.96 and 2 at 1.98 Å) [CuO₆ octahedron, angles 86 to 95°]", "Fe": "6 O at 1.94 to 2.02 Å [FeO₆ octahedron, angles 86 to 95°]", "O1, O2, O3, O5, O6, O7 and O8": "2 Cu at 1.96 to 1.97 Å (173 to 177° apart), 3 La at 2.57 to 2.87 Å and 1 Sr at 2.66 to 2.88 Å", "O4": "2 Fe at 1.96 Å (174° apart), 3 La (1 at 2.61, 1 at 2.64 and 1 at 2.70 Å) and 1 Sr at 2.76 Å", "O9 and O18": "2 Cu at 1.89 to 1.98 Å (160 to 163° apart) and 4 La (2 at 2.48 to 2.51 and 2 at 2.91 to 2.95 Å)", "O10 and O13": "2 Cu (1 at 1.91 and 1 at 2.31 to 2.32 Å), 2 La at 2.52 to 2.55 Å and 2 Sr at 2.68 to 2.72 Å", "O11": "2 Cu at 1.89 and 1.96 Å (161° apart), 2 La at 2.49 Å and 2 Sr at 2.92 Å", "O12": "1 Cu at 1.90 Å, 1 Fe at 1.96 Å (Cu–O–Fe 157°), 2 La at 2.49 Å and 2 Sr at 3.02 Å", "O14 and O17": "1 Cu at 1.89 to 1.90 Å, 1 Fe at 2.01 to 2.02 Å (Cu–O–Fe 156 to 160°) and 4 La (2 at 2.47 to 2.48 and 2 at 3.00 to 3.04 Å)", "O15": "1 Cu at 1.89 Å, 1 Fe at 1.94 Å (Cu–O–Fe 167°), 2 Sr at 2.57 Å and 2 La at 2.84 Å", "O16 and O19": "2 Cu (1 at 1.91 and 1 at 2.33 to 2.34 Å) (178 to 179° apart) and 4 La at 2.62 to 2.65 Å", "O20": "2 Cu at 1.88 and 1.95 Å (171° apart), 2 Sr at 2.58 Å and 2 La at 2.75 Å"}, "shortest_distances_of_other_pairs_Å": {"La–Cu": 3.23, "Sr–Cu": 3.26, "La–Fe": 3.28, "Sr–Fe": 3.31, "Cu–Cu": 3.35, "Sr–La": 3.44, "La–La": 3.47, "Cu–Fe": 3.78, "Sr–Sr": 3.92, "Fe–Fe": 3.92}, "lowest_mixture_of_other_formulas": [{"formula": "La2CuO4", "space_group": "I4/mmm", "share_of_atoms": 0.389, "formation_energy_eV_per_atom": -2.946, "structure_is_from": "the Materials Project"}, {"formula": "SrCuO2", "space_group": "Cmcm", "share_of_atoms": 0.222, "formation_energy_eV_per_atom": -1.993, "structure_is_from": "the Materials Project"}, {"formula": "LaCu2O4", "space_group": "C2/c", "share_of_atoms": 0.194, "formation_energy_eV_per_atom": -1.874, "structure_is_from": "the Materials Project"}, {"formula": "LaFeO3", "space_group": "Pnma", "share_of_atoms": 0.139, "formation_energy_eV_per_atom": -2.848, "structure_is_from": "the Materials Project"}, {"formula": "CuO", "space_group": "C2/c", "share_of_atoms": 0.056, "formation_energy_eV_per_atom": -0.813, "structure_is_from": "the Materials Project"}], "energy_above_that_mixture_meV_per_atom": 5}, "notes_on_the_results": {"notes": ["Through its 10 O, Sr1 shares faces with 2 Sr, 3 La and 4 Cu, edges with 1 La and 4 Cu, and corners with 10 La. Through its 10 O, Sr2 shares faces with 2 Sr, 3 La, 2 Cu and 2 Fe, edges with 1 La and 4 Cu, and corners with 10 La. Through its 10 O, each La shares faces with 0 to 2 Sr, 3 to 5 La, 2 to 4 Cu and 0 to 2 Fe, edges with 0 to 1 Sr, 0 to 1 La and 4 Cu, and corners with 2 to 4 Sr and 6 to 8 La. Through its 4 to 6 O, each Cu shares faces with 0 to 2 Sr and 0 to 6 La, edges with 0 to 2 Sr and 0 to 6 La, and corners with 4 to 6 Cu (Cu–O–Cu 160 to 179°) and 0 to 1 Fe. Through its 6 O, Fe shares faces with 2 Sr and 6 La, and corners with 4 Cu and 2 Fe (Fe–O–Fe 174°).", "Occupations of the d shells' natural orbitals, out of 1 for each spin, with U = 3 eV on Cu and 2.5 eV on Fe: Cu1, majority 1.00 × 2, 0.99, 0.98, 0.96 and minority 1.00 × 3, 0.97, 0.44; Cu2, majority 1.00 × 2, 0.99, 0.98, 0.96 and minority 1.00 × 3, 0.97, 0.44; Cu3, majority 1.00 × 3, 0.97, 0.96 and minority 1.00 × 3, 0.96, 0.49; Cu4, majority 1.00 × 2, 0.99, 0.98, 0.96 and minority 1.00 × 3, 0.97, 0.45. Other sites are left out.", "The electrons with a U may settle in several states, and this is the lowest that a search found in this cell."]}, "run_times": {"relaxation_and_ground_state": ["The learned potential PET-OMat, first guess at the structure, which DFT may not use (36 atoms): 14 s on 4 vCPUs (AMD EPYC).", "r²SCAN+U single point, 3 runs (36 atoms, 24 k-points, spin-polarised): 2.0 to 3.1 min each on 4 vCPUs, summing to 8.1 min.", "r²SCAN+U single point, 45 runs: from 26 s (72 atoms, 8 k-points, spin-polarised, light settings) to 7.4 min (36 atoms, 224 k-points, spin-polarised) on 16 vCPUs, summing to 89 min.", "r²SCAN+U search for the lowest filling of the orbitals (36 atoms, 6 k-points, spin-polarised, light settings): 16 min on 4 vCPUs (AMD EPYC 9R45).", "r²SCAN+U search for the lowest filling of the orbitals (72 atoms, 4 k-points, spin-polarised, light settings): 41 s on 16 vCPUs (AMD EPYC).", "r²SCAN+U relaxation, 3 runs (spin-polarised): from 4.1 min (72 atoms, 48 k-points, 6 steps) to 9.8 min (36 atoms, 224 k-points, 6 steps) on 16 vCPUs, summing to 23 min.", "r²SCAN+U single point, 18 runs (spin-polarised): from 2.7 min (36 atoms, 81 k-points, light settings) to 30 min (72 atoms, 36 k-points, light settings) on 16 vCPUs (AMD EPYC), summing to 2.8 h.", "r²SCAN+U single point, with its SCF unconverged (72 atoms, 36 k-points, spin-polarised, light settings): 14 min on 16 vCPUs (AMD EPYC).", "r²SCAN+U single point with band energies, 2 runs (72 atoms, 48 k-points, spin-polarised): 3.2 min (bands at 21 k-points) and 4.2 min (bands at 48 k-points) on 16 vCPUs (AMD EPYC).", "Together these used 82 vCPU-hours."]}}